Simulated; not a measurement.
{"formula": "Ti5Mo", "space_group": "P-1", "property": "Bader charges", "method": {"name": "r²SCAN, with Bader's analysis of the density", "program": "our DFT code", "known_error": "In our tests on over 100 crystals, our DFT code's and VASP's mean charges of an element differed by 0.01 e in the median, and by about 0.3 e at most, in perchlorates, where our DFT code's match a calculation with all the electrons."}, "notes": ["Sites are numbered by element in the order of the structure's list, and are given only where an element's atoms differ by 0.05 e or more.", "A Bader charge is not an oxidation state: in a salt it's usually smaller, and in an alloy it also counts how the atoms share the space.", "Our own script averages the atoms' charges, and gives any maximum of the density on a bond between two like atoms of a non-metal or metalloid to those atoms.", "Electrons between the atoms, as in an electride, count as an atom's unless the density has a maximum there."], "values": {"mean_charges_e": {"Ti": 0.33, "Mo": -1.67}, "charges_of_unlike_sites_e": {"Ti1": 0.64, "Ti2": 0.42, "Ti3": 0.1}, "mean_basin_volumes_Å3": {"Ti": 15.4, "Mo": 24.0}}, "structure": {"cell": {"a": 2.871, "b": 5.424, "c": 6.93, "alpha": 77.25, "beta": 78.62, "gamma": 75.79}, "sites": [["Ti", "1a", 0, 0, 0], ["Ti", "2i", 0.2229, 0.1866, 0.3295], ["Ti", "2i", 0.4641, 0.3356, 0.6791], ["Mo", "1e", 0.5, 0.5, 0]], "relaxed_in": "r²SCAN", "starting_structure": "a calculated one from the Alexandria database"}, "ground_state": {"method": "r²SCAN", "program": "our DFT code", "energy_above_hull_meV_per_atom": 33, "magnetic_order": "none"}, "run_times": {"this_property": ["Our DFT code, r²SCAN single point with Bader charges (6 atoms, 864 k-points): 20 s on 16 vCPUs (AMD EPYC)."]}}